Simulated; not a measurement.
{"formula": "Li5SbO5", "space_group": "C2/m", "property": "Seebeck coefficient against doping and temperature", "of": {"carriers": "electrons"}, "method": {"name": "Boltzmann equation at a constant relaxation time, on HSE06's bands with spin–orbit coupling, as our own script fitted them to its levels and r²SCAN's", "program": "The DFT code and BoltzTraP2 26.3.1", "known_error": "In our only tests with gaps over 1 eV in r²SCAN, on three oxides and TiCoSb, whose gaps reach 2.2 eV, it fell short of all 14 measured coefficients, typically by a third."}, "notes": ["BoltzTraP2 interpolated the bands from 411 k-points that symmetry leaves distinct, and misses further points near the edges by about 2 meV.", "Each mass is that of one parabolic band with as many electrons and the same conductivity or Seebeck coefficient.", "The values without an axis are for grains of all orientations side by side. In so low a symmetry the axes are the conductivity's principal ones, which are found anew at each doping and temperature.", "While one sign of carrier conducts, the coefficient depends on how the relaxation time changes with energy, and not on its length. The second set of values has scattering in proportion to the density of states, which in doped crystals missed measurements by more, nearly always falling short, and sometimes had the wrong sign.", "The highest power factor is sought among the dopings of 10¹⁷ to 10²¹ per cm³ that give the coefficient the carriers' own sign, and leave the Fermi level within 0.5 eV of the gap.", "Doping only moves the Fermi level in the static crystal's bands, which is crude at 10²¹ per cm³. Phonon drag and polarons are left out, and whether the crystal can be so doped or so heated isn't calculated.", "The remaining notes are on the crystal's structure and ground state.", "The gap in r²SCAN is typically 20 to 30% too narrow, by our tests."], "caution": "Some of these results are doubtful; see the notes after them.", "structure": {"cell": {"a": 9.676, "b": 4.006, "c": 5.794, "beta": 108.88}, "sites": [["Li", "2a", 0, 0, 0], ["Li", "4i", 0.2867, 0, 0.1555], ["Li", "4i", 0.3108, 0, 0.6401], ["Sb", "2c", 0, 0, 0.5], ["O", "2d", 0, 0.5, 0.5], ["O", "4i", 0.1446, 0, 0.3264], ["O", "4i", 0.1571, 0, 0.8174]], "relaxed_in": "r²SCAN", "starting_structure": "a measured one from the Crystallography Open Database"}, "values": {"net_doping_per_cm3": [1e+18, 1e+19, 1e+20, 1e+21], "seebeck_coefficient_microvolt_per_K": {"300 K": [-416, -224, -75, null], "600 K": [-507, -311, -134, null], "900 K": [-561, -364, -178, null]}, "seebeck_coefficient_with_scattering_by_density_of_states_microvolt_per_K": {"300 K": [-365, -179, -48, null], "600 K": [-456, -261, -94, null], "900 K": [-508, -311, -130, null]}, "seebeck_coefficient_by_axis_microvolt_per_K": {"best conducting": {"300 K": [-416, -225, -76, null], "600 K": [-509, -313, -137, null], "900 K": [-564, -367, -182, null]}, "second": {"300 K": [-415, -224, -75, null], "600 K": [-506, -310, -134, null], "900 K": [-560, -363, -178, null]}, "third": {"300 K": [-414, -223, -73, null], "600 K": [-504, -308, -131, null], "900 K": [-557, -360, -174, null]}}, "conductivity_over_relaxation_time_1e18_per_ohm_m_s": {"300 K": [0.051, 0.51, 4.8, null], "600 K": [0.049, 0.49, 4.7, null], "900 K": [0.047, 0.47, 4.6, null]}, "conductivity_over_relaxation_time_by_axis_1e18_per_ohm_m_s": {"best conducting": {"300 K": [0.058, 0.57, 5.6, null], "600 K": [0.056, 0.56, 5.5, null], "900 K": [0.055, 0.55, 5.3, null]}, "second": {"300 K": [0.056, 0.55, 5.3, null], "600 K": [0.054, 0.53, 5.1, null], "900 K": [0.051, 0.51, 5.0, null]}, "third": {"300 K": [0.04, 0.39, 3.7, null], "600 K": [0.038, 0.38, 3.6, null], "900 K": [0.036, 0.36, 3.4, null]}}, "fermi_level_above_the_conduction_band_bottom_eV": {"300 K": [-0.06, 0.01, 0.13, null], "600 K": [-0.17, -0.05, 0.12, null], "900 K": [-0.31, -0.13, 0.09, null]}, "conductivity_mass_in_electron_masses": {"300 K": [0.55, 0.55, 0.58, null], "600 K": [0.57, 0.58, 0.6, null], "900 K": [0.6, 0.6, 0.62, null]}, "seebeck_mass_in_electron_masses": {"300 K": [0.55, 0.55, 0.56, null], "600 K": [0.55, 0.55, 0.56, null], "900 K": [0.56, 0.56, 0.57, null]}, "highest_power_factor_over_relaxation_time_1e10_W_per_m_K2_s": {"300 K": 3.1, "600 K": 8.5, "900 K": 15}, "doping_at_that_power_factor_per_cm3": {"300 K": 4e+19, "600 K": 1e+20, "900 K": 2e+20}, "seebeck_coefficient_at_that_power_factor_microvolt_per_K": {"300 K": -129, "600 K": -134, "900 K": -136}, "gap_of_these_bands_eV": 4.96}, "ground_state": {"method": "r²SCAN", "program": "dft", "energy_above_hull_meV_per_atom": 0, "magnetic_order": "none"}, "notes_on_the_results": {"notes": ["The bands are r²SCAN's, corrected by a fit to HSE06's own levels at 66 k-points. Near the edges the fit misses a point that is left out of it by about 3 meV, on average.", "The bands have a gap of 4.96 eV, against a gap of 3.91 eV in r²SCAN with spin–orbit coupling.", "Within 0.3 eV of their bottom, the conduction bands have minima at Γ (one valley).", "A null Seebeck coefficient at one doping is where the Fermi level would lie over 0.5 eV beyond the gap, which wasn't calculated."]}, "run_times": {"this_property": ["r²SCAN+SOC single point with band energies, 7 runs (11 atoms, 100 k-points): from 7 s (bands at 109 k-points) to 22 s (bands at 151 k-points) on 16 vCPUs, summing to 83 s.", "Gaussian-process model of a hybrid's correction to the bands, 3 runs: 2 to 3 s each on 4 vCPUs (AMD EPYC), summing to 7 s.", "HSE06+SOC single point with band energies, 2 runs (11 atoms, 50 k-points, light settings): 60 s (bands at 20 k-points) and 93 s (bands at 28 k-points) on 16 vCPUs (Intel Xeon).", "BoltzTraP2, band interpolation and Boltzmann transport (11 atoms, 8 bands, 411 irreducible k-points): 8 s on 4 vCPUs (AMD EPYC).", "BoltzTraP2, band interpolation and search for valleys (11 atoms, 8 bands, 411 irreducible k-points): 4 s on 4 vCPUs (AMD EPYC).", "Together these used 64 vCPU-minutes."]}}